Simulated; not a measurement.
{"title": "GaH(g) → GaH*, on AlN(11-20)", "sort": "adsorption of a growth species", "process": "epitaxy on AlN from the vapour, or its doping, pretreatment or contamination", "equation": "GaH(g) → GaH*", "surface": "AlN(11-20): the unreconstructed a-plane. It is clean. In the equation, * marks a group on the surface.", "molecules": ["gallium monohydride"], "series": [{"series": "adsorption of a growth species, as the reaction changes (crystal: AlN; face: (11-20); cover: none)", "what_changes": "the reaction", "here": "GaH(g) → GaH*"}, {"series": "adsorption of a growth species, as the crystal changes (reaction: GaH(g) → GaH*; face: (11-20); cover: none)", "what_changes": "the crystal", "here": "AlN"}, {"series": "adsorption of a growth species, as the face changes (reaction: GaH(g) → GaH*; crystal: AlN; cover: none)", "what_changes": "the face", "here": "(11-20)"}], "method": {"slab": "The slab has 5 atomic layers, and was built at the bulk's r²SCAN+rVV10 lattice constants. Its lowest layer is held, as is the underside's ending of H. The top's reconstruction and cover were chosen, and weren't tested against others. For this record DFT relaxed all but the 32 held atoms of the slab's 96 (Al₄₀N₄₀H₁₆), in a periodic cell of 10.75 by 9.95 Å at 90° (1.07 nm²) that is 22.5 Å high. Any DFT that went into making the slab beforehand, as for its lattice constants, was done in our DFT code, another plane-wave PAW code.", "dft": "Plane-wave PAW DFT in VASP 6.6.1, with a cutoff of 500 eV, a 2×2 mesh of k-points shifted from Γ by 0.5 and 0.5 of a step, Gaussian smearing of 0.02 eV and a dipole correction. Each gas is one molecule in a box, at the same cutoff. The PAW datasets are VASP's Al, Ga_d, H_GW and N_GW_new, whose projectors are applied in real space on slabs. Structures were converged on r²SCAN+rVV10's own forces, to 0.03 eV/Å unless a doubt says otherwise, by our optimiser, in which a learned potential only chooses the next point. Each energy is then a single point from a fresh start, with its total moment held at a whole number. Where a closed shell on a slab had orbitals that polarise easily, or a narrow gap, a start with opposed moments was tried too, and a triplet if that won, if the gap was narrow or, in r²SCAN+rVV10, if one atom had filled and empty levels close together. A molecule with a small gap was tried at other total moments. Other methods began from r²SCAN+rVV10's moments, and on a slab kept an open shell's total. The lowest state is given, and that search can miss a lower one. The values in HSE06-D3(BJ), rev-vdW-DF2 and RPBE are such single points on r²SCAN+rVV10's structures, and not those methods' own minima or saddles. RPBE has no dispersion term, so can put a state that dispersion binds, as it does a large adsorbed molecule, far too high. Short launches in RPBE start each run, seed its spins, and print the charges of r²SCAN+rVV10's orbitals, which they then hold still. Their energies and forces, of which VASP can warn, aren't used.", "search": "Where a state's sites or forms were searched, that was done with the potential PET-MAD (PET-MAD-S 1.6, learned from r²SCAN without spin), with D3(BJ) added. DFT relaxed the lowest few, and its lowest is given, passing over any that were seen to have split or swapped atoms. A lower form may exist."}, "known_errors": ["This sort of step hasn't been checked against measurements. Where 17 of our saddles' energies from the gas were set against experiments, mostly for small molecules on silicon and metals, r²SCAN+rVV10 was off by 0.38 eV on average (70% of their mean size), and too low in 16. On the same structures the error was 0.30 eV (55%) in rev-vdW-DF2, 0.28 eV (51%) in RPBE. These checks, and any counts of repeated searches, are from calculations in our DFT code, another code. On our DFT code's structures for 81 cases, VASP's barriers and energies differed from that code's by a mean 0.016 eV in r²SCAN+rVV10 (1.4% of their mean size), by 0.009 eV or less in HSE06-D3(BJ) and RPBE (under 1%), and by 0.031 eV in rev-vdW-DF2 (3%). In the 38 quickest of 64 cases that were repeated whole, r²SCAN+rVV10's values differed by a median 0.013 eV (1%). But three of those searches ended with another path or site, and had values up to fourfold, or 1.5 eV, apart.", "In our DFT code, a finer k-mesh moved barriers and reaction energies by under 0.01 eV on average (under 1%), and by 0.17 eV at most.", "Energies are electronic ones, extrapolated to no smearing, with no zero-point, thermal or entropy terms and no spin–orbit coupling. They hold for this slab and coverage, and the slab's size wasn't varied for this case."], "values": [{"quantity": "adsorption energy", "definition": "The energy with the molecule in the lowest place that was found, less that of the surface and the molecule apart, so it's negative where it binds. No path from the gas was calculated.", "eV": {"r²SCAN+rVV10": -2.8, "HSE06-D3(BJ)": -2.76, "rev-vdW-DF2": -2.52, "RPBE": -1.9}, "agreement": "The slab's 3 methods with dispersion agree on the sign, and span 0.28 eV, or 10% of r²SCAN+rVV10's value. RPBE, without dispersion, has the same sign as r²SCAN+rVV10."}], "notes": ["HSE06-D3(BJ)'s exact exchange is on VASP's coarser grid (PRECFOCK = Fast). "], "states": {"about": "All of these are r²SCAN+rVV10's, unless a key names another method. An atom's number is its place in the cell, and a bonded neighbour is any atom within about 1.3 times the sum of the covalent radii, which at a saddle can be a mere contact. A slab's gap and edges are those of the whole thin slab at its k-points, surface states and underside included, so they aren't the material's own. Those points omit Γ, so they can overstate even the slab's gap, and serve only to compare states. Where a molecule has no bound empty level, its LUMO is a state of its box. The dipole is the whole cell's, and is positive where its positive end is on top. Bader's charges are from VASP's smooth valence density, in basins that critic2 found, and in tests lay up to 0.23 e from those of our DFT code (about 6% of Si's, and 10% of H's). ", "each": [{"state": "the surface", "formula": "Al₄₀N₄₀H₁₆", "forms_relaxed_by_dft": 1, "gap_eV": {"r²SCAN+rVV10": 4.04, "HSE06-D3(BJ)": 4.76}, "band_edges_from_the_vacuum_eV": {"r²SCAN+rVV10": {"highest_filled": -6.07, "lowest_empty": -2.03}, "HSE06-D3(BJ)": {"highest_filled": -6.56, "lowest_empty": -1.8}}, "dipole_e_Å": 0.78}, {"state": "GaH in the gas", "formula": "GaH", "bonded_neighbours_Å": {"Ga1": "H2 1.67", "H2": "Ga1 1.67"}, "bader_charges_e": {"Ga1": 0.49, "H2": -0.49}, "homo_lumo_gap_eV": {"r²SCAN+rVV10": 3.0, "HSE06-D3(BJ)": 3.51}}, {"state": "GaH on the surface", "formula": "Al₄₀GaN₄₀H₁₇", "forms_relaxed_by_dft": 3, "bonded_neighbours_Å": {"Ga97": "H98 1.76, N3 2.05, Al5 2.65", "H98": "Al9 1.75, Ga97 1.76"}, "bader_charges_e": {"Ga97": 0.48, "H98": -0.63}, "gap_eV": {"r²SCAN+rVV10": 2.75, "HSE06-D3(BJ)": 3.34}, "band_edges_from_the_vacuum_eV": {"r²SCAN+rVV10": {"highest_filled": -5.54, "lowest_empty": -2.79}, "HSE06-D3(BJ)": {"highest_filled": -5.83, "lowest_empty": -2.49}}, "dipole_e_Å": 0.82, "positions_Å": "N3 0.93 1.89 13.52; Al5 4.60 2.57 13.44; Al9 0.83 5.06 13.50; Ga97 2.33 2.67 14.81; H98 1.59 4.27 14.86"}]}, "run_times": ["relaxations with the learned potential PET-MAD and D3(BJ) (98 atoms): 150 s on 8 vCPUs (Intel Xeon).", "r²SCAN+rVV10 relaxation in VASP, with the learned potential PET-MAD choosing the steps, 4 runs (96 to 98 atoms): 237 to 518 s each on 32 vCPUs (AMD EPYC, Intel Xeon).", "r²SCAN+rVV10 single point in VASP, after a rough start in RPBE, 4 runs (96 to 98 atoms): 278 to 374 s each on 32 vCPUs (AMD EPYC, Intel Xeon).", "rev-vdW-DF2 single point in VASP, after a rough start in RPBE, 2 runs (96 to 98 atoms): 357 to 411 s each on 16 vCPUs (AMD EPYC, Intel Xeon).", "RPBE single point in VASP, after a rough start in RPBE, 2 runs (96 to 98 atoms): 176 to 203 s each on 16 vCPUs (AMD EPYC).", "HSE06-D3(BJ) single point in VASP, after a rough start in RPBE, 2 runs (96 to 98 atoms): 790 to 969 s each on 32 vCPUs (AMD EPYC, Intel Xeon).", "r²SCAN+rVV10 relaxation of a molecule in VASP, with the learned potential PET-MAD choosing the steps (2 atoms): 307 s on 8 vCPUs (AMD EPYC).", "r²SCAN+rVV10 single point of a molecule in VASP, after a rough start in RPBE (2 atoms): 197 s on 8 vCPUs (AMD EPYC).", "rev-vdW-DF2 single point of a molecule in VASP, after a rough start in RPBE (2 atoms): 220 s on 8 vCPUs (AMD EPYC).", "RPBE single point of a molecule in VASP, after a rough start in RPBE (2 atoms): 93 s on 8 vCPUs (Intel Xeon).", "HSE06-D3(BJ) single point of a molecule in VASP, after a rough start in RPBE (2 atoms): 178 s on 8 vCPUs (AMD EPYC)."]}